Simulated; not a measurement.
{"formula": "CsLiPuTe3", "space_group": "Cmcm", "property": "effective masses", "method": {"name": "r²SCAN+rVV10 without spin–orbit coupling or phonons, as the bare bands' conductivity masses, averaged over each edge's carriers at 300 K", "program": "The DFT code and BoltzTraP2 26.3.1", "known_error": "We have no test on magnets or on bands as narrow as its electrons', whose masses depend strongly on the functional, and whose real carriers often hop as small polarons."}, "notes": ["A carrier's mass is the harmonic mean over directions.", "The distance to the next band is the least at one k-point, among the states within 0.1 eV of the edge.", "The moments are held in their order, which a real crystal may have lost at 300 K. Another order, even of nearly the same energy, can halve or double a heavy mass.", "Values are capped at 50 mₑ. A heavier mass is only rough, and the interpolation's noise can make it far too light.", "In reality an actinide's 5f bands are much changed by spin–orbit coupling and by correlation, which are left out, so the figures for any edge that is made of them are only a rough guide.", "The remaining notes are on the crystal's structure and ground state.", "A partly filled 5f shell has several states in r²SCAN, and a calculation can end in one that is up to 0.1 eV per atom above the lowest, with another gap and another ranking of the magnetic orders.", "The ground state's band edges weren't searched for again with spin–orbit coupling, so its gap with that may be too wide. The ground state's two gaps alone don't show whether spin–orbit coupling has inverted the bands.", "r²SCAN+rVV10 can choose the wrong magnetic order, or give one to a crystal that really has none."], "caution": "Some of these results are doubtful; see the notes after them.", "structure": {"cell": {"a": 4.568, "b": 16.092, "c": 11.713}, "sites": [["Cs", "4c", 0, 0.2559, 0.25], ["Li", "4c", 0, 0.5399, 0.25], ["Pu", "4a", 0, 0, 0], ["Te", "4c", 0, 0.9453, 0.25], ["Te", "8f", 0, 0.377, 0.5455]], "relaxed_in": "r²SCAN+rVV10", "starting_structure": "a calculated one from the Open Quantum Materials Database"}, "values": {"electron_mass_mₑ": 4.1, "electron_masses_by_direction_mₑ": {"along c": 2.0, "along a": 4.6, "along b": "over 50"}, "electron_density_of_states_mass_mₑ": 7.2, "effective_density_of_conduction_states_at_300_K_per_cm3": 4.9e+20, "distance_to_the_next_conduction_band_of_its_spin_eV": 0.0, "hole_mass_mₑ": 2.0, "hole_masses_by_direction_mₑ": {"along c": 0.87, "along a": 3.3, "along b": "over 50"}, "hole_density_of_states_mass_mₑ": 3.0, "effective_density_of_valence_states_at_300_K_per_cm3": 1.3e+20, "distance_to_the_next_valence_band_of_its_spin_eV": 0.0}, "ground_state": {"method": "r²SCAN+rVV10", "program": "dft", "energy_above_hull_meV_per_atom": 33, "magnetic_order": "antiferromagnetic"}, "notes_on_the_results": {"notes": ["Electrons: 1.96 mₑ along c, 4.56 along a and over 560 along b, with a harmonic mean of 4.11. Their density-of-states mass, with all bands and valleys, is 7.21 mₑ. At the edge's own wavevector, the next band of its spin lies 0.07 eV higher. Among the states within 0.1 eV of the edge, that vertical distance falls to zero.", "Holes: 0.87 mₑ along c, 3.27 along a and 140 along b, with a harmonic mean of 2.04. Their density-of-states mass, with all bands and valleys, is 3.05 mₑ. At the edge's own wavevector, the next band of its spin lies 0.10 eV lower. Among the states within 0.1 eV of the edge, that vertical distance falls to zero.", "HSE06 leaves no gap, so the real crystal may be a semimetal without these band edges.", "The magnetic cell is twice as large as the crystal's primitive cell. That folds the bands, so the next band can be the same one, brought from another wavevector.", "The remaining notes are on the crystal's structure and ground state.", "The ground state's moments on plutonium are the spins alone, without the orbital moments that spin–orbit coupling brings. The real moments on plutonium, and their order, may be quite different, or they may vanish.", "In r²SCAN+rVV10, a gap as narrow as this crystal's is often half the real one, or less."]}, "run_times": {"this_property": ["r²SCAN+rVV10 single point with band energies, 7 runs (24 atoms, 48 k-points, spin-polarised): from 2.9 min (bands at 1 k-point) to 14 min (bands at 320 k-points) on 16 vCPUs, summing to 55 min.", "BoltzTraP2, band interpolation and Boltzmann transport (24 atoms, 30 bands, 438 irreducible k-points): 13 s on 4 vCPUs (AMD EPYC).", "Together these used 15 vCPU-hours."]}}